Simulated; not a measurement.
{"formula": "C22H16N2O12", "space_group": "P-1", "property": "Bader charges", "method": {"name": "r²SCAN+rVV10, with Bader's analysis of the density", "program": "our DFT code", "known_error": "In our tests on over 100 crystals, our DFT code's and VASP's mean charges of an element differed by 0.01 e in the median, and by about 0.3 e at most, in perchlorates, where our DFT code's match a calculation with all the electrons."}, "notes": ["Sites are numbered by element in the order of the structure's list, and are given only where an element's atoms differ by 0.05 e or more.", "A Bader charge is not an oxidation state: in a salt it's usually smaller, and in an alloy it also counts how the atoms share the space.", "Our own script averages the atoms' charges, and gives any maximum of the density on a bond between two like atoms of a non-metal or metalloid to those atoms.", "The remaining notes are on the crystal's structure and ground state.", "In a crystal of molecules, the gap in r²SCAN+rVV10 was typically 35 to 45% narrower than by G₀W₀ in our tests."], "structure": {"cell": {"a": 7.086, "b": 7.373, "c": 9.874, "alpha": 71.28, "beta": 85.63, "gamma": 76.25}, "sites": [["C", "2i", 0.0211, 0.0613, 0.1197], ["C", "2i", 0.0713, 0.0951, 0.2552], ["C", "2i", 0.0954, 0.8082, 0.9975], ["C", "2i", 0.11, 0.8749, 0.1122], ["C", "2i", 0.2136, 0.6026, 0.0125], ["C", "2i", 0.2335, 0.4024, 0.4872], ["C", "2i", 0.2798, 0.1999, 0.5499], ["C", "2i", 0.2801, 0.5198, 0.5578], ["C", "2i", 0.3739, 0.1186, 0.6821], ["C", "2i", 0.4156, 0.2416, 0.7502], ["C", "2i", 0.4332, 0.9008, 0.7426], ["H", "2i", 0.0583, 0.628, 0.8248], ["H", "2i", 0.1645, 0.467, 0.3834], ["H", "2i", 0.1976, 0.7753, 0.2024], ["H", "2i", 0.2444, 0.1036, 0.4972], ["H", "2i", 0.2498, 0.6788, 0.5173], ["H", "2i", 0.4006, 0.5299, 0.7338], ["H", "2i", 0.4139, 0.3192, 0.119], ["H", "2i", 0.4841, 0.1918, 0.854], ["O", "2i", 0.0321, 0.2735, 0.2625], ["O", "2i", 0.1552, 0.9557, 0.3529], ["O", "2i", 0.1885, 0.5139, 0.9275], ["O", "2i", 0.3357, 0.5254, 0.1125], ["O", "2i", 0.3885, 0.7977, 0.6803], ["O", "2i", 0.4657, 0.1664, 0.1394], ["N", "2i", 0.3687, 0.4358, 0.6857]], "relaxed_in": "r²SCAN+rVV10", "starting_structure": "a measured one from the Crystallography Open Database"}, "values": {"mean_charges_e": {"C": 0.56, "H": 0.33, "O": -1.25, "N": -1.36}, "charges_of_unlike_sites_e": {"C1": -0.03, "C2": 1.73, "C3": -0.02, "C4": -0.02, "C5": 1.74, "C6": 0.03, "C7": 0.0, "C8": 0.46, "C9": 0.03, "C10": 0.53, "C11": 1.72, "H1": 0.66, "H2": 0.12, "H3": 0.11, "H4": 0.18, "H5": 0.21, "H6": 0.55, "H7": 0.66, "H8": 0.17}, "mean_basin_volumes_Å3": {"C": 8.9, "H": 3.8, "O": 15.9, "N": 12.4}}, "ground_state": {"method": "r²SCAN+rVV10", "program": "our DFT code", "energy_above_hull_meV_per_atom": 184, "magnetic_order": "none"}, "run_times": {"this_property": ["Our DFT code, r²SCAN+rVV10 single point with Bader charges (52 atoms, 100 k-points): 33 s on 16 vCPUs (AMD EPYC)."]}}